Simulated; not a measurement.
{"material": "amorphous Si₀.₆Hf₀.₄O₂ on InGaAs₂", "family": "amorphous insulators on silicon, germanium and other cubic channels", "design": {"channel": "InGaAs2", "host": "Si", "guest": "Hf", "share": 0.4, "nitrogen": 0}, "what": "one cell of amorphous Si₀.₆Hf₀.₄O₂", "formula": "Hf14O70Si21", "method": "Quenched from the melt with the learned potential PET-MAD, which also gave the vibrations, and relaxed with its cell in r²SCAN (our DFT code). The gap with vibrations is from one snapshot, so its difference from the gap at rest is noisy. A gap is at Γ. It passes over one filled level for every 20 anions, and up to as many empty ones that are spread over fewer than ten atoms. The optical permittivity is from r²SCAN in VASP.", "check_against_measurements": {"summary": "This method failed its check, against internal photoemission from one group on 12 channels and photoemission from seven groups on silicon. Between channels, a change in the insulator's conduction edge over the channel's valence edge was 0.68 eV off (root mean square), where 0.5 was allowed and predicting no change gives 0.70. A change of insulator was 0.69 eV off for electrons, against 0.64, and 0.87 for holes, against 0.92. Without silica, both were about twice as far off as predicting no change. Against internal photoemission, the conduction edges of insulators other than silica lay 0.5 eV too low on silicon, on average, and 0.5 eV too high on germanium. Barriers for holes were 0.7 eV too high on average, and Al₂O₃'s and HfO₂'s on silicon 0.9 to 2.3 eV too high. Nine of the alloy channels weren't compared, SiGe among them. The channel's gap, which the barrier for electrons subtracts, is unchecked, as are the density, the permittivity and the bonds.", "properties": {}}, "caveats": ["By our own rule, a cell is partly crystallised if its cations' strongest Bragg peak is over half a perfect crystal's. Glassy ones have 0.15 to 0.4 of it, and some lie between.", "The hybrid's gaps of these glasses can miss those of real films by about 2 eV either way. Silica's is 9.9 eV against a measured 8.9 (Afanas'ev and Stesmans, 2000)."], "quench_ps": 14.1, "partly_crystallised": false, "density_g_cm3": 4.31, "optical_permittivity_zz": 2.585, "gap_ev": {"r2scan": 5.1, "hse06": 6.223, "dielectric_dependent_pbe0": 8.322, "dielectric_dependent_pbe0_with_vibrations": 7.976}, "cations": {"Hf": {"anions_around": 5.357, "median_bond_angstrom": 2.029}, "Si": {"anions_around": 4.0, "median_bond_angstrom": 1.621}}, "largest_force_left_ev_angstrom": 0.025, "structure_from_learned_potential": {"lattice_angstrom": [[11.705, 0.0, 0.0], [0.0, 11.705, 0.0], [0.0, 0.0, 11.705]], "sites_fractional": [["O", 0.1588, 0.5302, 0.2103], ["O", 0.3027, 0.3182, 0.793], ["O", 0.3122, 0.3478, 0.2433], ["O", 0.1838, 0.3515, 0.5959], ["O", 0.6471, 0.2516, 0.8499], ["O", 0.9095, 0.5916, 0.813], ["Hf", 0.2346, 0.2702, 0.4234], ["Si", 0.5199, 0.3391, 0.5017], ["Si", 0.8573, 0.5253, 0.3122], ["Hf", 0.3377, 0.7279, 0.7417], ["Hf", 0.0374, 0.6279, 0.7054], ["Hf", 0.3872, 0.5645, 0.5201], ["Si", 0.9692, 0.9406, 0.1742], ["O", 0.1736, 0.17, 0.3035], ["O", 0.4224, 0.2372, 0.9647], ["O", 0.7412, 0.4068, 0.9845], ["Si", 0.1918, 0.0732, 0.21], ["O", 0.3657, 0.1607, 0.4337], ["O", 0.52, 0.8942, 0.5968], ["Si", 0.5606, 0.9887, 0.6851], ["O", 0.2505, 0.9606, 0.2661], ["O", 0.325, 0.5135, 0.6751], ["Si", 0.9222, 0.8968, 0.6336], ["Hf", 0.4218, 0.2529, 0.1408], ["O", 0.3719, 0.5411, 0.1423], ["O", 0.6542, 0.0816, 0.6424], ["O", 0.6796, 0.5974, 0.8385], ["O", 0.6564, 0.8217, 0.3628], ["O", 0.9007, 0.4261, 0.3972], ["O", 0.9637, 0.6113, 0.2823], ["Si", 0.7569, 0.284, 0.9245], ["Si", 0.836, 0.0702, 0.0072], ["O", 0.933, 0.9097, 0.3029], ["Si", 0.7531, 0.9068, 0.8299], ["O", 0.4953, 0.1499, 0.2432], ["O", 0.9945, 0.8245, 0.1055], ["O", 0.0359, 0.1668, 0.7289], ["O", 0.573, 0.221, 0.4416], ["Hf", 0.7274, 0.1853, 0.5366], ["O", 0.7746, 0.0873, 0.4173], ["O", 0.2251, 0.0714, 0.6377], ["O", 0.7766, 0.193, 0.0273], ["O", 0.2437, 0.7764, 0.1372], ["Si", 0.5091, 0.5177, 0.1376], ["O", 0.7535, 0.5912, 0.3782], ["O", 0.3177, 0.8915, 0.7526], ["O", 0.8496, 0.9494, 0.7398], ["Hf", 0.092, 0.4572, 0.9534], ["O", 0.8009, 0.4739, 0.1962], ["O", 0.9832, 0.7777, 0.6615], ["Hf", 0.4936, 0.2996, 0.8049], ["O", 0.1235, 0.4635, 0.7788], ["O", 0.7497, 0.9924, 0.9363], ["Si", 0.5518, 0.5799, 0.8903], ["O", 0.3923, 0.382, 0.4747], ["O", 0.8598, 0.2797, 0.5761], ["O", 0.4473, 0.0703, 0.7259], ["O", 0.6228, 0.9135, 0.7844], ["O", 0.9526, 0.0898, 0.9317], ["O", 0.5671, 0.5593, 0.2553], ["Hf", 0.1082, 0.5715, 0.3825], ["O", 0.0156, 0.9916, 0.5937], ["O", 0.8577, 0.009, 0.1269], ["O", 0.3742, 0.7218, 0.5788], ["O", 0.5267, 0.381, 0.1287], ["O", 0.8213, 0.6115, 0.0165], ["Si", 0.2659, 0.4563, 0.1664], ["Si", 0.2598, 0.8197, 0.269], ["Si", 0.8017, 0.6459, 0.8828], ["Si", 0.8291, 0.4807, 0.062], ["O", 0.1479, 0.7437, 0.3201], ["O", 0.0872, 0.2686, 0.9167], ["Hf", 0.0959, 0.6962, 0.141], ["Si", 0.4834, 0.1209, 0.3779], ["O", 0.5084, 0.4533, 0.8529], ["Hf", 0.2513, 0.2136, 0.943], ["O", 0.1799, 0.6859, 0.7622], ["Hf", 0.5067, 0.8279, 0.4406], ["O", 0.8314, 0.8721, 0.5342], ["O", 0.4627, 0.6714, 0.8406], ["O", 0.258, 0.0784, 0.8539], ["Hf", 0.7877, 0.9222, 0.3853], ["O", 0.1094, 0.6144, 0.9943], ["O", 0.5391, 0.6396, 0.4593], ["Si", 0.9843, 0.1984, 0.852], ["O", 0.6065, 0.4352, 0.4493], ["O", 0.083, 0.194, 0.5091], ["O", 0.5421, 0.3177, 0.6358], ["O", 0.2675, 0.1411, 0.1057], ["O", 0.2715, 0.5745, 0.4122], ["O", 0.1178, 0.3958, 0.3901], ["Si", 0.2356, 0.4105, 0.7085], ["O", 0.9546, 0.4289, 0.04], ["O", 0.3763, 0.7956, 0.3366], ["O", 0.0732, 0.0309, 0.1545], ["Si", 0.6206, 0.5583, 0.3814], ["Si", 0.3117, 0.0258, 0.7382], ["Hf", 0.0001, 0.361, 0.5198], ["O", 0.0389, 0.5416, 0.5512], ["O", 0.5597, 0.586, 0.0294], ["O", 0.7936, 0.7823, 0.8714], ["O", 0.2297, 0.3923, 0.0426], ["O", 0.8723, 0.2799, 0.8436], ["O", 0.5227, 0.9957, 0.4], ["Si", 0.0905, 0.1045, 0.6166]]}, "structure_after_r2scan": {"lattice_angstrom": [[11.491, -0.249, 0.308], [-0.249, 11.854, 0.513], [0.308, 0.513, 11.941]], "sites_fractional": [["O", 0.1576, 0.5269, 0.2148], ["O", 0.2969, 0.3144, 0.8002], ["O", 0.3057, 0.3427, 0.2409], ["O", 0.1236, 0.3597, 0.657], ["O", 0.6442, 0.2689, 0.8458], ["O", 0.9273, 0.5893, 0.8206], ["Hf", 0.2274, 0.2593, 0.4008], ["Si", 0.515, 0.3393, 0.4934], ["Si", 0.863, 0.5345, 0.2998], ["Hf", 0.3674, 0.7574, 0.7155], ["Hf", 0.0535, 0.6327, 0.6968], ["Hf", 0.3794, 0.5573, 0.5057], ["Si", 0.9639, 0.9369, 0.1699], ["O", 0.146, 0.1613, 0.305], ["O", 0.4211, 0.2459, 0.9661], ["O", 0.739, 0.3784, 0.0073], ["Si", 0.1765, 0.0741, 0.214], ["O", 0.352, 0.1524, 0.4255], ["O", 0.4948, 0.8862, 0.62], ["Si", 0.5587, 0.9808, 0.6907], ["O", 0.2343, 0.9623, 0.2683], ["O", 0.3251, 0.489, 0.657], ["Si", 0.9342, 0.9006, 0.6418], ["Hf", 0.4216, 0.2548, 0.1373], ["O", 0.3738, 0.5476, 0.1466], ["O", 0.6549, 0.0684, 0.6241], ["O", 0.6919, 0.5804, 0.8263], ["O", 0.6604, 0.831, 0.3895], ["O", 0.9294, 0.4637, 0.3973], ["O", 0.9676, 0.6257, 0.2524], ["Si", 0.7485, 0.2739, 0.9294], ["Si", 0.8173, 0.0493, 0.0106], ["O", 0.9377, 0.8985, 0.3012], ["Si", 0.7548, 0.8915, 0.8352], ["O", 0.4977, 0.1566, 0.2451], ["O", 0.0015, 0.834, 0.0994], ["O", 0.0314, 0.1568, 0.7449], ["O", 0.5635, 0.2203, 0.4422], ["Hf", 0.7271, 0.1805, 0.513], ["O", 0.7788, 0.0942, 0.396], ["O", 0.2384, 0.0863, 0.6673], ["O", 0.7425, 0.1609, 0.0173], ["O", 0.2549, 0.7918, 0.1383], ["Si", 0.5111, 0.5257, 0.1234], ["O", 0.7553, 0.5988, 0.3551], ["O", 0.3063, 0.8925, 0.7776], ["O", 0.8591, 0.9438, 0.7478], ["Hf", 0.0983, 0.4707, 0.9673], ["O", 0.8078, 0.4593, 0.2057], ["O", 0.9833, 0.7769, 0.663], ["Hf", 0.491, 0.311, 0.7991], ["O", 0.1465, 0.4909, 0.8046], ["O", 0.747, 0.9591, 0.9455], ["Si", 0.5552, 0.5811, 0.8697], ["O", 0.387, 0.378, 0.4626], ["O", 0.8579, 0.2729, 0.5563], ["O", 0.4564, 0.0632, 0.7408], ["O", 0.6272, 0.9059, 0.7845], ["O", 0.9417, 0.0861, 0.944], ["O", 0.5831, 0.5643, 0.2265], ["Hf", 0.0963, 0.5728, 0.3766], ["O", 0.0406, 0.9935, 0.61], ["O", 0.8415, 0.992, 0.1337], ["O", 0.3942, 0.7153, 0.5581], ["O", 0.5204, 0.3905, 0.1209], ["O", 0.8127, 0.5873, 0.0138], ["Si", 0.2643, 0.458, 0.1675], ["Si", 0.2598, 0.8265, 0.267], ["Si", 0.8085, 0.6307, 0.8806], ["Si", 0.8269, 0.4596, 0.07], ["O", 0.1439, 0.7429, 0.316], ["O", 0.0869, 0.2679, 0.9206], ["Hf", 0.1013, 0.7075, 0.1367], ["Si", 0.4784, 0.1226, 0.3792], ["O", 0.4988, 0.4605, 0.8403], ["Hf", 0.2471, 0.2103, 0.9502], ["O", 0.2082, 0.6947, 0.7126], ["Hf", 0.4971, 0.8293, 0.4452], ["O", 0.8473, 0.8975, 0.5409], ["O", 0.4787, 0.6767, 0.8095], ["O", 0.2661, 0.0746, 0.88], ["Hf", 0.7984, 0.9293, 0.392], ["O", 0.1123, 0.6249, 0.0009], ["O", 0.5314, 0.6312, 0.4252], ["Si", 0.9832, 0.1981, 0.8627], ["O", 0.609, 0.4313, 0.4255], ["O", 0.1039, 0.202, 0.53], ["O", 0.5324, 0.3214, 0.6268], ["O", 0.2653, 0.1495, 0.1173], ["O", 0.2606, 0.5839, 0.4113], ["O", 0.1312, 0.3965, 0.413], ["Si", 0.2245, 0.4111, 0.7267], ["O", 0.9548, 0.4154, 0.0471], ["O", 0.3782, 0.8126, 0.3322], ["O", 0.0636, 0.0395, 0.1483], ["Si", 0.62, 0.5584, 0.3553], ["Si", 0.3154, 0.0263, 0.7649], ["Hf", 0.0082, 0.3669, 0.5375], ["O", 0.0408, 0.5507, 0.5545], ["O", 0.5533, 0.5922, 0.0046], ["O", 0.7895, 0.7647, 0.8722], ["O", 0.2321, 0.4021, 0.0489], ["O", 0.872, 0.2781, 0.8528], ["O", 0.5146, 0.9996, 0.4161], ["Si", 0.1038, 0.1096, 0.6397]]}, "run_times": ["r²SCAN and HSE06 on the channel's crystal in our DFT code (8 atoms): 279 s on 16 vCPUs (AMD EPYC).", "melt, quench and vibrations of the glass with PET-MAD, 6 runs (105 atoms): 2,410 to 2,754 s each on 4 vCPUs (AMD EPYC).", "r²SCAN relaxation of the glass in our DFT code, 6 runs (105 atoms): 123 to 707 s each on 16 vCPUs (AMD EPYC, Intel Xeon).", "levels of the glass in our DFT code, once with HSE06 and twice with dielectric-dependent PBE0, 6 runs (105 atoms): 325 to 522 s each on 16 vCPUs (AMD EPYC).", "melt and quench of the insulator on the channel with PET-MAD, 10 runs (250 atoms): 879 to 1,473 s each on 16 vCPUs (AMD EPYC, Intel Xeon).", "r²SCAN relaxation of the stack in our DFT code, 10 runs (250 atoms): 295 to 1,118 s each on 16 vCPUs (AMD EPYC, Intel Xeon)."]}